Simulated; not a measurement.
{"formula": "MnSe", "space_group": "P6_3mc", "property": "vacancy", "of": {"defect": "Se vacancy", "charge": 0}, "method": {"name": "r²SCAN supercell, relaxed in a fixed cell", "program": "dft", "known_error": "In 25 pure metals the vacancy's energy was 0.3 eV from the measured one on average and up to 1.1 eV off, and five vacancies other than O's in compounds with a gap were 0.2 to 1.1 eV too low; no alloy or metallic compound was checked, and of magnetic compounds only two oxides, whose O vacancies were 0.3 and 0.9 eV too high."}, "notes": ["It is in an antiferromagnetic supercell of 64 atoms that repeats every 12.9 Å.", "In the compound the chemical potential of Se is at most its element's, and wherever it is lower, the vacancy costs less by as much.", "Only the neutral defect was calculated, though in a crystal with a gap a charged one may cost less.", "The remaining notes are on the crystal's structure and ground state.", "r²SCAN can choose the wrong magnetic order, or give one to a crystal that really has none."], "caution": "The crystal's structure or ground state is in some doubt; see the notes after the results.", "values": {"formation_energy_with_its_atom_put_in_its_element_eV": 4.08, "the_same_with_no_atom_moved_eV": 4.83, "element_as": "trigonal Se (space group P3_121)", "change_of_net_moment_muB": 0.0}, "structure": {"cell": {"a": 4.133, "c": 6.767}, "sites": [["Mn", "2b", "1/3", "2/3", 0], ["Se", "2b", "1/3", "2/3", 0.3746]], "relaxed_in": "r²SCAN", "starting_structure": "a measured one from the Crystallography Open Database"}, "ground_state": {"method": "r²SCAN", "program": "dft", "energy_above_hull_meV_per_atom": 0, "magnetic_order": "antiferromagnetic"}, "notes_on_the_results": {"notes": ["Relaxing moves the nearest atoms: 4 Mn by 0.48 Å inwards on average. The distances that shorten by 0.4 Å or more, to under 3.6 Å, are 5 Mn–Mn from 4.13 to 3.35 Å and 1 Mn–Mn from 4.15 to 3.43 Å.", "The crystal's gap in r²SCAN is 2.38 eV, and the vacancy leaves 2.0 empty states in it, about 1.9 eV above the valence band. Further empty levels lie down to about 0.2 eV under the conduction band, and its filled levels lie in the valence band or near it, so any electrons that it frees lie that low, which doesn't rule out a deep donor.", "A learned potential (PET-OMat) gave DFT its first guess, and found no other low minimum by pushing the atoms around this vacancy. From the undistorted crystal, DFT reached the same energy.", "The remaining notes are on the crystal's structure and ground state.", "In its magnetic order, a distortion strains the crystal by up to 0.5%, which is averaged out in the structure that is given.", "Without a U, the gap in r²SCAN of a compound with moments on an open d shell can be several times too narrow."]}, "run_times": {"this_property": ["The learned potential PET-OMat, relaxations of a supercell with a vacancy (63 atoms, 1 defect position): 28 s on 16 vCPUs (Intel Xeon).", "r²SCAN relaxation in a fixed cell, 3 runs (4 k-points, spin-polarised): from 63 s (64 atoms, 4 steps) to 90 s (63 atoms, 5 steps) on 16 vCPUs, summing to 4.0 min.", "r²SCAN single point, 2 runs (8 atoms, spin-polarised): 20 s (32 k-points) and 23 s (128 k-points) on 4 vCPUs (Intel Xeon).", "r²SCAN single point, 2 runs (63 atoms, spin-polarised): 50 s (4 k-points) and 2.0 min (16 k-points) on 16 vCPUs (Intel Xeon).", "Together these used 2.0 vCPU-hours.", "Its runs, timed or not, include those on the perfect crystal, but not any shared ones behind its element's energy."]}}